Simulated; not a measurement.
{"material": "amorphous Sb₁₇Ga₇Se₇₆", "family": "selector and phase-change alloys", "design": {"base": "Se", "second": "Sb", "second_percent": 17, "third": "Ga", "third_percent": 7, "fourth": null, "fourth_percent": 0}, "nominal_atomic_percent": {"Ga": 7.0, "Sb": 17.0, "Se": 76.0}, "method": "One cell of this glass. A learned potential (a NEP) made a melt of about 100 atoms at 1400 K. The DFT code then cooled it on r²SCAN+rVV10's own forces, from 1200 to 300 K at 14 K/ps under 0.3 GPa, at Γ, with large-core PAW datasets, a cutoff of 300 eV, a smearing of 0.15 eV, steps of 10 fs and a loose convergence of the electrons. It then relaxed the atoms and the volume at 0 K, with its usual datasets. One cell's values scatter about the glass's. The load was chosen to bring six trial glasses near their measured densities when a learned potential cooled them. So fast a quench leaves more disorder than a real glass has, and the composition may really crystallise or unmix. The DFT code calculated the cells in r²SCAN+rVV10 at Γ, without spin. A cell counts as relaxed if no force is over 0.15 eV/Å. A learned potential proposes how the ions follow a strain or a field, and directions in which it slides are pinned. That can leave one cell's modulus a fifth too high. The moduli are Voigt's averages, an upper bound. Neighbours are counted within 0.4 Å of the sum of their covalent radii but not across four-membered rings, and their means are over the atoms. The mean bond length averages each kind of bond's median. The formation energy is from the elements' crystals, in the same build and at the same cutoff but on their own k-meshes, with no correction. The electrons' responses are plain r²SCAN's. ε∞ and the Born charges are by perturbation theory, on a shifted 2×2×2 mesh. The spectrum is the DFT code's, of independent electrons on a 2×2×2 mesh, with the empty bands raised by HSE06's shift. Tauc's line is fitted where α is 100,000 to 400,000 per cm. The index is at 1550 nm, from that spectrum alone. The index leaves out the defects' absorption, below the Tauc gap or under 0.25 eV in r²SCAN. From that cut up to the foot of the range of Tauc's fit, or to 0.2 eV above the cut if that is higher, ε₂ is capped by a curve of Tauc's form, (1 − cut/E)², which is scaled to meet the spectrum there, so that ε₂ falls to zero with no step. That shape is a choice. The cut, and the share of ε₂ that the cap keeps, are the whole glass's. A nearly gapless cell's index can be a fifth from the others'.", "check_against_measurements": "None of these values has been checked against measurements.", "atoms_in_the_cell": {"Ga": 7, "Sb": 17, "Se": 76}, "density_g_per_cm3": 4.812, "youngs_modulus_gpa": null, "mean_coordination": 2.46, "mean_bond_length_angstrom": 2.494, "formation_energy_ev_per_atom": -0.144, "static_dielectric_constant": 15.333, "refractive_index": 2.912, "tauc_gap_ev": 1.452, "bulk_modulus_gpa": null, "shear_modulus_gpa": null, "electronic_dielectric_constant": 8.647, "hse06_gap_between_levels_at_gamma_ev": 1.299, "failures": [], "structure_relaxed_by_dft": {"cubic_cell_side_angstrom": 14.349, "positions_angstrom": {"Ga": [[10.67, 6.371, 4.968], [13.346, 14.316, 8.923], [10.303, 14.334, 8.873], [12.361, 0.076, 1.529], [1.693, 0.068, 11.785], [4.06, 6.645, 13.655], [6.027, 3.576, 0.931]], "Sb": [[8.101, 3.789, 8.296], [13.372, 9.352, 4.075], [10.665, 12.594, 4.527], [9.207, 3.129, 3.496], [2.86, 14.33, 8.724], [12.047, 3.133, 8.671], [4.743, 4.214, 4.962], [10.356, 10.483, 10.127], [1.591, 5.707, 10.13], [14.023, 6.22, 6.27], [1.098, 10.051, 12.902], [6.978, 9.672, 8.101], [13.423, 2.728, 13.13], [6.73, 5.312, 11.507], [13.13, 7.35, 13.942], [4.623, 3.17, 9.597], [7.29, 6.902, 0.747]], "Se": [[10.485, 3.243, 1.207], [6.874, 10.588, 2.41], [12.892, 8.715, 6.616], [11.921, 8.545, 10.978], [2.825, 4.022, 3.179], [0.851, 3.761, 4.35], [7.962, 4.548, 14.155], [14.029, 5.529, 1.315], [4.743, 2.054, 13.952], [5.567, 1.603, 7.603], [12.351, 2.305, 2.379], [10.211, 4.903, 11.622], [9.037, 14.13, 3.161], [7.749, 7.449, 6.82], [8.208, 13.433, 9.575], [8.872, 0.782, 13.896], [8.705, 10.261, 13.644], [4.391, 8.443, 10.099], [3.958, 8.998, 1.732], [11.78, 0.965, 10.555], [2.348, 7.933, 9.06], [0.937, 2.288, 11.386], [3.024, 13.807, 3.115], [1.248, 0.778, 2.321], [12.91, 12.903, 3.288], [9.471, 8.002, 13.44], [4.314, 4.638, 12.283], [13.869, 9.847, 10.735], [2.422, 4.081, 8.04], [4.936, 11.026, 12.95], [3.224, 5.718, 6.572], [9.789, 5.546, 9.372], [1.52, 8.477, 4.392], [9.947, 13.616, 1.019], [13.694, 9.803, 0.41], [14.02, 1.851, 7.599], [8.676, 5.668, 3.875], [11.852, 12.83, 7.811], [6.741, 2.504, 2.962], [3.987, 10.715, 10.838], [10.329, 8.187, 6.535], [7.372, 2.698, 10.548], [0.922, 4.264, 14.113], [8.674, 9.354, 3.307], [6.194, 7.768, 4.933], [13.697, 6.073, 8.879], [10.886, 7.47, 0.951], [2.046, 11.721, 3.54], [3.993, 14.289, 11.045], [1.979, 7.812, 2.16], [8.809, 11.026, 6.855], [5.911, 11.491, 4.307], [4.828, 9.564, 5.33], [1.872, 7.423, 13.013], [12.515, 6.963, 3.481], [13.138, 13.761, 13.663], [7.109, 13.725, 13.233], [5.716, 5.47, 8.949], [10.0, 1.917, 7.391], [5.436, 14.302, 0.441], [4.877, 5.701, 1.49], [10.307, 11.551, 12.56], [1.111, 13.344, 13.856], [11.964, 4.589, 6.044], [2.051, 10.93, 7.183], [10.588, 10.612, 2.81], [12.554, 4.923, 11.869], [0.837, 13.025, 9.874], [4.065, 1.866, 5.803], [3.965, 12.23, 7.551], [6.034, 7.846, 12.996], [8.2, 9.033, 10.29], [0.363, 1.405, 4.409], [0.822, 12.081, 5.546], [3.549, 11.025, 0.532], [7.602, 13.007, 7.331]]}}, "notes_on_the_results": {"why_null": "Values of youngs_modulus_gpa, bulk_modulus_gpa and shear_modulus_gpa that aren't known to be sound are left out."}, "run_times": ["melt and quench on a learned NEP in LAMMPS, and an anneal on PET-MAD-S 1.6, of which only 4 hot melts are used here, 6 runs (100 atoms): 1,101 to 1,150 s each on 4 vCPUs (AMD EPYC).", "r²SCAN+rVV10 dynamics in the DFT code, for one of a quench's four stages, 16 runs (100 atoms): 195 to 269 s each on one H100.", "r²SCAN+rVV10 relaxation, 4 runs (100 atoms): 96 to 109 s each on 8 vCPUs (AMD EPYC).", "r²SCAN optical spectrum and HSE06 levels in the DFT code, 4 runs (100 atoms): 141 to 457 s each on 16 vCPUs (AMD EPYC, Intel Xeon).", "r²SCAN+rVV10 elastic constants in the DFT code, with the ions' moves proposed by the learned potential PET-MAD-S 1.6, 4 runs (100 atoms): 161 to 274 s each on 16 vCPUs (AMD EPYC).", "r²SCAN response to a field in the DFT code, 4 runs (100 atoms): 21 to 23 s each on one H100.", "r²SCAN+rVV10 force constants in the DFT code, along moves proposed by the learned potential PET-MAD-S 1.6, 4 runs (100 atoms): 117 to 210 s each on 16 vCPUs (AMD EPYC, Intel Xeon)."]}